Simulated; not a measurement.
{"formula": "SrCrTeO6", "space_group": "P312", "property": "orbital make-up of the electronic states", "method": {"name": "r²SCAN, with Löwdin's projections of the states", "program": "our DFT code", "known_error": "In our tests on 61 crystals, our DFT code and VASP agreed within 0.05 eV on a centre and 1 point on a share nine times in ten, but another choice of orbitals often changes a share by 10 to 60% of itself, and typically moves a centre by 0.1 eV, or by 0.3 for an early metal's d and 0.7 for a metal's p."}, "notes": ["Our DFT code projects the states on free atoms' orbitals, made orthogonal by Löwdin's method, and our own script averages over energy, so counts and shares are approximate.", "A shell's centre is the mean energy of the middle 80% of its filled states, over all its element's atoms, and its marks are the means around their 10% and 90% points. Its count includes its share of the bonds, so a formally empty shell has one too.", "What a shell has below the lowest energy that is counted, as in the 2s bands of N, O and F, is left out, so its count can be short.", "Energies are from the valence-band top, and states are counted down to −12 eV, or −17 for Te 5s. A shell may have gaps between its marks, so its centre is a mean and needn't be a level. Weight in a distant band can pull a mark far out, and the centre too.", "The shares of the highest filled and the lowest empty state are means over any states that are degenerate with them. Those within 0.3 eV can differ, since a flatter band nearby can outweigh that state.", "The rest of the states lies in shells that aren't named, such as most elements' outer s, or in no orbital, as between the atoms. Most metals' empty p shells aren't projected on, so their neighbours' counts and shares take in part of that weight.", "The empty d shell of Sr is projected on for the shares, and not for the counts.", "The d shell of Sr is wide enough to take in part of the neighbours' states, so its weight in the filled states can be too high.", "These states are calculated without spin–orbit coupling, which would split Te 5p.", "The remaining notes are on the crystal's structure and ground state.", "r²SCAN can choose the wrong magnetic order, or give one to a crystal that really has none."], "caution": "The crystal's structure or ground state is in some doubt; see the notes after the results.", "structure": {"cell": {"a": 5.118, "c": 5.395}, "sites": [["Sr", "1a", 0, 0, 0], ["Cr", "1d", "1/3", "2/3", 0.5], ["Te", "1f", "2/3", "1/3", 0.5], ["O", "6l", 0.002, 0.3846, 0.7002]], "relaxed_in": "r²SCAN", "starting_structure": "a calculated one, made by putting other elements into a structure from the Materials Project or the Crystallography Open Database and relaxing it with the learned potential PET-OMat"}, "values": {"filled_shells": {"Cr 3d": {"electrons_per_atom": 3.9, "centre_eV": -2.8, "lower_mark_eV": -5.7, "upper_mark_eV": -0.1}, "Te 5s": {"electrons_per_atom": 0.7, "centre_eV": -9.69, "lower_mark_eV": -10.0, "upper_mark_eV": -7.0}, "Te 5p": {"electrons_per_atom": 1.2, "centre_eV": -5.89, "lower_mark_eV": -6.3, "upper_mark_eV": -3.7}, "O 2p": {"electrons_per_atom": 5.0, "centre_eV": -3.05, "lower_mark_eV": -5.9, "upper_mark_eV": -1.4}}, "shares_within_0.3_eV_of_the_valence_band_top_percent": {"Cr 3d": 55, "O 2p": 39, "Te 5p": 1, "Sr 4d": 1, "Te 5s": 1, "the rest": 3}, "shares_within_0.3_eV_of_the_conduction_band_bottom_percent": {"Cr 3d": 63, "O 2p": 31, "Te 5p": 1, "Sr 4d": 1, "Te 5s": 1, "the rest": 3}, "shares_of_the_highest_filled_state_percent": {"Cr 3d": 52, "O 2p": 43, "Te 5p": 1, "Sr 4d": 1, "the rest": 3}, "shares_of_the_lowest_empty_state_percent": {"Cr 3d": 65, "O 2p": 28, "Sr 4d": 1, "Te 5p": 1, "the rest": 5}}, "ground_state": {"method": "r²SCAN", "program": "our DFT code", "energy_above_hull_meV_per_atom": 13, "magnetic_order": "antiferromagnetic"}, "notes_on_the_results": {"notes": ["The remaining notes are on the crystal's structure and ground state.", "In its magnetic order, a distortion strains the crystal by up to 1.2% and shifts atoms by up to 0.08 Å, which is averaged out in the structure that is given.", "Without a U, the gap in r²SCAN of a compound with moments on an open d shell can be several times too narrow."]}, "run_times": {"this_property": ["Our DFT code, r²SCAN single point with density of states, 2 runs (36 atoms, 100 k-points, 384-point k-mesh for the density of states, spin-polarised): 8.2 to 9.8 min each on 16 vCPUs (AMD EPYC).", "Of these, the runs added for the analysis of the shells (methods run: r²SCAN) used 2.6 vCPU-hours.", "Of these, the runs added for the analysis of the band edges (methods run: r²SCAN) used 2.2 vCPU-hours.", "A calculation may also rest on runs that weren't added for it."]}}